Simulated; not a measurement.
{"formula": "Cu2MgSiTe4", "space_group": "I-42m", "property": "point defect", "of": {"defect": "Li on Mg's site"}, "method": {"name": "HSE06 supercell at one k-point, with the atoms held where r²SCAN+rVV10 left them after a search in PBEsol, and corrected for its size", "program": "VASP 6.6.1, with our DFT code for the band gap and the permittivities, and pydefect 0.10.1 for the correction", "known_error": "Only two deep acceptors' levels were checked, which were 0.06 and 0.13 eV deeper than measured."}, "notes": ["Charges from +1 to −1 were calculated, in a supercell of 48 atoms whose images lie 11.3 Å apart. There, at one mean-value k-point, away from Γ, VASP relaxed eight defect structures with PBEsol, and then, with r²SCAN+rVV10, the best at each charge that the defect held. A relaxation stops, often at its first step in the second functional, once it is predicted to gain under 4 meV more in the first or 8 meV in the second, and that gain is counted. One that runs out of steps may have up to 50 meV left. The size correction (after Kumagai and Oba) uses a static permittivity of 10.5 to 11.1 by axis.", "Only the nearest neighbours are listed, so longer bonds may be left out.", "A shallow level's depth isn't the hybrid's own, since the model takes its mass and permittivity from the study in r²SCAN.", "The remaining notes are on the crystal's structure and ground state.", "r²SCAN+rVV10 puts Cu's and Ag's filled d levels too high, so such a compound's gap is typically 0.6 to 1.1 eV too narrow, and can close.", "With spin–orbit coupling a gap in r²SCAN+rVV10 is usually too narrow, so it needn't be nearer the real one than the gap without."], "caution": "Some of these results are doubtful; see the notes after them.", "values": {"host_band_gap_eV": 1.56, "stable_charges": [0, -1], "transition_levels": [{"charges": "0/-1", "above_valence_band_eV": 0.07, "below_conduction_band_eV": 1.49, "kind": "shallow acceptor"}]}, "structure": {"cell": {"a": 6.11, "c": 11.741}, "sites": [["Cu", "4d", 0, 0.5, 0.25], ["Mg", "2a", 0, 0, 0], ["Si", "2b", 0, 0, 0.5], ["Te", "8i", 0.232, 0.232, 0.3667]], "relaxed_in": "r²SCAN+rVV10", "starting_structure": "a calculated one, made by putting other elements into a structure from the Materials Project or the Crystallography Open Database and relaxing it with the learned potential PET-OMat"}, "ground_state": {"method": "r²SCAN+rVV10", "program": "our DFT code", "energy_above_hull_meV_per_atom": 25, "magnetic_order": "none"}, "notes_on_the_results": {"notes": ["VASP then ran HSE06 on two of the defect's structures and on the perfect cell, with the atoms held. Those are the states that were stable in r²SCAN or might become so, and the hybrid hasn't tested any other charge. The valence-band top is the perfect cell's highest level, moved by r²SCAN's step from its k-point to the true top, and the gap of 1.6 eV is HSE06's by our DFT code. These values leave out spin–orbit coupling, which narrows the ground state's gap by 0.15 eV.", "As the Fermi level rises through the gap, the defect's charge goes from 0 to −1. (0/−1) is shallow: no deeper state of its hole was found, and a hydrogen-like model with a calculated band mass of 0.58 free-electron masses binds it by roughly 0.07 eV. No positive state was found to be stable in the gap.", "Counting from the valence-band top, the study from r²SCAN+rVV10's energies, in the same gap, has (0/−1) shallow, about 0.07 eV from the valence-band top by a hydrogen-like model.", "At a charge of −1, it has 4 Te at 2.73 Å, where Mg had 4 Te at 2.80 Å.", "In HSE06 some of the charge is in a band at a charge of 0, so that state is left out.", "These further numbers aren't settled. A state at a charge of 0 isn't counted, since some of the charge is in a band. If it is counted, then by HSE06's own states, at 0 and −1, (0/−1) lies 0.17 eV above the valence-band top. The energy of so spread a hole depends on the cell. At its one k-point, the perfect crystal's highest filled level lies 0.12 eV below the valence-band top, and the hole gains up to 0.10 eV by exchange with itself."]}, "run_times": {"this_property": ["Our DFT code, r²SCAN single point, 2 runs (8 atoms): 13 s (75 k-points) and 15 s (200 k-points) on 4 vCPUs (Intel Xeon).", "Our DFT code, r²SCAN single point with band energies, 3 runs (8 atoms): from 6 s (75 k-points, bands at 14 k-points) to 10 s (75 k-points, bands at 49 k-points) on 4 vCPUs, summing to 24 s.", "Our DFT code, HSE06 single point with band energies (8 atoms, 75 k-points, bands at 4 k-points): 74 s on 16 vCPUs (AMD EPYC).", "Our DFT code, r²SCAN DFPT Γ-point phonons, permittivity and Born charges with their ground state (8 atoms, 5×5×5 k-mesh, further k-points of its own for the field's response): 60 s on 16 vCPUs (AMD EPYC).", "pydefect, finite-size charge corrections, 8 runs: 2 s each on 4 vCPUs (AMD EPYC), summing to 16 s.", "Its runs, timed or not, include those on the perfect crystal, and the semilocal search for the defect's structures."]}}